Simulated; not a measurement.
{"defect": "In in place of Hf", "place": "2.0 Å into the amorphous HfO₂ from interface 2, amorphous InGaZn₄O₇ over amorphous HfO₂", "stack": "amorphous HfO₂ on amorphous InGaZn₄O₇", "series": ["In on the Hf site of amorphous HfO₂ in a stack of amorphous HfO₂ on amorphous InGaZn₄O₇, by its depth at interface 2, amorphous InGaZn₄O₇ over amorphous HfO₂"], "model": "The clean cell has 263 atoms and is 11.0 × 11.0 Å in the plane. It repeats 14 Å of amorphous InGaZn₄O₇ and 12 Å of amorphous HfO₂, with no vacuum. The periodic stack has 14 Å of amorphous InGaZn₄O₇ and 12 Å of amorphous HfO₂, with two abrupt interfaces and no hydrogen. Both glasses were melted and quenched together, with walls to keep their cations from mixing, on the learned potential NEP89, and then annealed on the learned potential PET-MAD, while a restraint kept the layers from polarising along the normal. This one was chosen from 10 that r²SCAN relaxed, by their energies, gaps, built-in fields and odd coordinations. r²SCAN aged it by keeping whichever of 560 local disturbances lowered it, and relaxed its atoms and its period at a fixed area. It is one model of many possible local structures.", "method": "Plane-wave PAW DFT in our DFT code, with waves that fade out about a cutoff of 510 eV and end at 561, the one k-point (¼, ¼, ¼) and 0.01 eV of Gaussian smearing. The meta-GGA r²SCAN and the screened hybrid HSE06 each relaxed all the atoms, at a fixed lattice. The learned potential PET-MAD, which knows no charge, relaxed 46 starts near this site and proposed 15 forms. Rough neutral single points, and then the relaxed states' orbitals, suggested which charges could be stable with the Fermi level between about -0.2 and 4.1 eV on HSE06's scale below. No charge past ±4 was tried, nor past ±2 in a cell that differs from the clean one only by an O atom or an added H. r²SCAN relaxed the likeliest forms, and some that were built by rule, with the charge +1, 0 or −1. In each charge that it held, it also relaxed any new form among the lowest two that another learned potential found from those forms and 32 or more distortions. That search had two rounds, whose starts and forms are counted together, repeats included. The second had more and other distortions, and handed up to twice as many forms to r²SCAN. HSE06 relaxed the lowest of them and further starts, with the charge +1, 0 or −1. Each charge's lowest state was then solved again, in every functional, with a free spin and a search for lower electronic states. A charge counts only if it stays at the defect. Its periodic images are removed by this study's own solution of Komsa and Pasquarello's model, with a Gaussian charge and a fitted dipole between layers of calculated permittivity, lined up at the far atoms. As a check, HSE06 relaxed each state again in a cell of twice the area, without that search. A layer's band edges are calculated apart, in the same functional on a k-mesh, and lined up by the potential at its inner atoms. They are the bulk material's, and lack a thin layer's confinement, though a monolayer's are those of the lone sheet. A crystal's have r²SCAN's shift from spin–orbit coupling, which nothing else has, and a glass's lie in the tails of its bands. No energy has vibrations or temperature.", "known_errors": "Against 10 measured levels of dangling bonds at Si and SiC under SiO₂, HSE06 was 0.58 eV off on average (28% of the gap). That failed our check, as it did no better between like cases than predicting no change. On Si its +1/0 levels were on average 0.31 eV too low (28%), and its 0/−1 levels 0.13 eV too high (12%). On SiC those of a C adatom over a second-layer C, which may not be the measured centre, were 2.01 eV too high (62%). Against 46 measured levels of main-group defects in bulk crystals, placed in the middle of such stacks' channels, HSE06 gave a value for 43, and was 0.13 eV off on average (7% of the gap). That missed our marks, but beat predicting no change between like cases. Against 24 measured levels of transition metals placed likewise, HSE06 was 0.18 eV off on average (13% of the gap). That passed our check. Against 9 measured levels in insulators, which are less surely assigned, HSE06 gave a value for 7, and was 0.54 eV off on average (8% of the insulator's calculated gap), mostly too low. That missed our marks, but beat predicting no change between like cases. Against 36 measured valence offsets at insulators, HSE06 was 0.73 eV off on average (36% of their size), mostly too low. That missed our marks, but beat predicting no change between like cases. HSE06's isotropic hyperfine couplings were a median of 22% from 9 measured ones. That missed our marks, but beat predicting no change between like cases. A 4×4 k-mesh moved r²SCAN's formation energies of seven defects by up to 0.03 eV (about 1%) in a stack on Si that is 12 Å wide, and a Si vacancy's by 0.18 eV (about 5%) in one of 11 Å. The search for forms had one round unless the method says two, and it can miss a lower one, above all in a glass. After one round, a harder search put some charge over 0.1 eV lower in r²SCAN in 18 of 70 random defects, by 0.55 eV on average (19% of those formation energies) and up to 1.3. After two, a third round did so in 8 of 50 others, by 0.47 eV on average (23% of those formation energies) and up to 1.0. A state with fewer than two unpaired electrons had our DFT code's light search for lower electronic states, and its standard one lowered none of 180 such states. In 139 defects, VASP's r²SCAN levels on the same structures differed by 0.02 eV on average (0.8% of the first layer's HSE06 gap).", "notes": ["In charge +1 the atoms ended in different forms in HSE06 and r²SCAN, so part of their difference is one of structure.", "In HSE06's charge 0 the stack has rebonded well beyond the defect, and an atom over 5 Å away has moved by over 1 Å. Its energy and levels include that rearrangement.", "In HSE06's charge +1 the stack's own anions have bonded to each other (O108–O242), which takes two holes. A level that makes such a bond may be the stack's own, and the search reaches it beside only some defects.", "In HSE06's charge 0 and −1 the atoms that have moved or rebonded reach nearly or right across the cell, so that form may need its own periodic images. ", "The defect may have further levels in its own layer's wider gap, since a charge whose orbital lies in the bands of amorphous InGaZn₄O₇ can't be kept on it here.", "A level within about 1 eV of an edge of amorphous HfO₂ may be that of a carrier which the glass traps by itself, beside the defect."], "conventions": "Edges, levels and orbitals count from each functional's own valence edge of amorphous InGaZn₄O₇, where that layer comes nearest to the defect. A formation energy has the Fermi level there, and exchanges atoms with tetragonal In and hcp Hf. A solid element has its r²SCAN structure, a dense k-mesh, and no spin unless it's Cr, Mn, Fe, Co or Ni. A hybrid's energy for a metal is a doubtful zero, as the program often warned there of an unstable state, and its search lowered Co and Ni by 0.1 to 0.3 eV an atom. Atoms keep their numbers in the clean stack. The near atoms' places count from the defect's centre, with z across the layers. Each is at its periodic image nearest that, so a bond may cross the cell's edge. An IAO charge is an atom's charge in our DFT code's intrinsic atomic orbitals. A distortion includes any shift of whole layers against each other, which so small a cell can exaggerate.", "the_site_in_the_clean_stack_in_HSE06": {"atoms": [{"atom": "Hf147", "bonds_angstrom": ["O 2.085", "O 2.124", "O 2.131", "O 2.146", "O 2.206", "O 2.241", "O 2.322", "O 2.442"], "iao_charge": 1.51}]}, "band_edges_eV": {"HSE06": {"amorphous InGaZn₄O₇": {"valence": 0.0, "conduction": 2.47}, "amorphous HfO₂": {"valence": 0.04, "conduction": 5.59}}, "HISS": {"amorphous InGaZn₄O₇": {"valence": 0.0, "conduction": 3.4}, "amorphous HfO₂": {"valence": 0.01, "conduction": 6.37}}, "TASK": {"amorphous InGaZn₄O₇": {"valence": 0.0, "conduction": 2.25}, "amorphous HfO₂": {"valence": -0.15, "conduction": 5.17}}, "r²SCAN": {"amorphous InGaZn₄O₇": {"valence": 0.0, "conduction": 1.32}, "amorphous HfO₂": {"valence": -0.08, "conduction": 4.36}}}, "lowest held charges as the Fermi level rises through the gap of amorphous InGaZn₄O₇": {"HSE06": ["+1", "0", "−1"], "HISS": ["+1", "0", "−1"], "TASK": ["0", "−1"], "r²SCAN": ["0", "−1"]}, "charge_transition_levels": [{"charges": "+1/0", "eV": {"HSE06": 0.95, "HISS": 1.35, "TASK": -0.39, "r²SCAN": -0.11}, "against amorphous InGaZn₄O₇": {"in the gap": ["HSE06", "HISS"], "under the valence edge": ["TASK", "r²SCAN"]}, "in_HSE06": {"both_charges_can_be_the_lowest": true, "mass_weighted_distortion_angstrom_root_u": 30.5, "note": "The two charges differ in their bonds, so the distortion and any relaxation energy include that rebonding, which may have a barrier.", "from the edges of amorphous InGaZn₄O₇, eV": {"over_valence": 0.95, "under_conduction": 1.52}, "from the edges of amorphous HfO₂, eV": {"over_valence": 0.91, "under_conduction": 4.64}}}, {"charges": "0/−1", "eV": {"HSE06": 1.36, "HISS": 1.96, "TASK": 0.4, "r²SCAN": 0.44}, "against amorphous InGaZn₄O₇": {"in the gap": ["HSE06", "HISS", "TASK", "r²SCAN"]}, "in_HSE06": {"both_charges_can_be_the_lowest": true, "mass_weighted_distortion_angstrom_root_u": 12.7, "note": "The two charges differ in their bonds, so the distortion and any relaxation energy include that rebonding, which may have a barrier.", "from the edges of amorphous InGaZn₄O₇, eV": {"over_valence": 1.36, "under_conduction": 1.11}, "from the edges of amorphous HfO₂, eV": {"over_valence": 1.32, "under_conduction": 4.23}, "at the fixed atoms of charge 0": {"vertical_level_eV": 3.15, "relaxation_energy_eV": 1.79}}}], "U = E(q+1) + E(q−1) − 2E(q), in eV, by q": {"0": {"HSE06": 0.41, "HISS": 0.61, "TASK": 0.79, "r²SCAN": 0.55}}, "charge_states": [{"charge": "+1", "formation_energy_eV": {"HSE06": 6.62, "HISS": 6.42, "r²SCAN": 7.51}, "in_HSE06": {"net_spin_moment_mu_B": 0, "atoms": [{"atom": "In264", "bonds_angstrom": {"O255": 2.106, "O202": 2.142, "O94": 2.15, "O224": 2.155, "O69": 2.206, "O99": 2.206}, "iao_charge": 1.12}, {"atom": "In17", "bonds_angstrom": {"O105": 2.025, "O202": 2.046, "O249": 2.128, "O189": 2.147, "O99": 2.401}, "iao_charge": 1.17, "iao_charge_in_the_clean_stack": 1.13}, {"atom": "O242", "bonds_angstrom": {"O108": 1.412, "Zn45": 2.071, "Hf179": 2.077}, "bond_angles_degrees": [103.4, 113.2, 114.6], "iao_charge": -0.51, "iao_charge_in_the_clean_stack": -0.9}, {"atom": "O94", "bonds_angstrom": {"Hf171": 1.939, "In264": 2.15, "Hf173": 2.266}, "bond_angles_degrees": [104.0, 109.4, 138.7], "iao_charge": -0.76, "iao_charge_in_the_clean_stack": -0.71}, {"atom": "Hf178", "bonds_angstrom": {"O258": 2.021, "O229": 2.077, "O224": 2.079, "O194": 2.086, "O205": 2.13, "O72": 2.264, "O237": 2.465}, "iao_charge": 1.53, "iao_charge_in_the_clean_stack": 1.52}, {"atom": "O108", "bonds_angstrom": {"O242": 1.412, "Hf183": 2.075, "Hf146": 2.223}, "bond_angles_degrees": [106.7, 121.1, 123.4], "iao_charge": -0.4, "iao_charge_in_the_clean_stack": -0.8}, {"atom": "Hf179", "bonds_angstrom": {"O209": 2.001, "O229": 2.039, "O253": 2.046, "O242": 2.077, "O237": 2.205, "O202": 2.246, "O198": 2.649}, "iao_charge": 1.53, "iao_charge_in_the_clean_stack": 1.5}], "new_bonds_angstrom": {"In17–O99": 2.4, "O69–In264": 2.21, "O94–Hf173": 2.27, "O94–In264": 2.15, "O99–In264": 2.21, "O108–O242": 1.41, "Hf179–O198": 2.65, "Hf179–O202": 2.25, "O202–In264": 2.14, "O224–In264": 2.16, "O255–In264": 2.11}, "broken_bonds_angstrom": {"In17–O242": 3.56, "O94–Hf178": 3.28, "O108–Hf179": 2.93}, "largest_move_of_a_host_atom_angstrom": {"within 5 Å": 1.4, "beyond": 0.28}, "included_correction_for_periodic_images_eV": 0.02, "near_atoms_angstrom": {"In264": [0.25, 0.28, -0.06], "O255": [-1.68, -0.03, 0.71], "O224": [-0.34, -1.07, -1.63], "O202": [1.67, -0.58, 1.28], "O69": [-0.8, 1.74, -1.35], "O99": [-0.07, 1.92, 1.38], "O94": [2.15, 0.94, -0.83], "O242": [-0.12, -2.35, 1.12], "Zn54": [-2.01, 1.93, 0.4], "In17": [1.08, 0.48, 2.92], "O229": [2.53, -1.64, -1.03], "Hf153": [-1.22, 0.49, -2.97], "Hf179": [1.85, -2.7, 0.57], "O108": [-1.04, -3.22, 0.49], "Hf178": [1.34, -1.61, -2.74], "Hf151": [-3.41, -0.68, 0.09], "Hf173": [3.8, -0.33, 0.07], "O237": [0.88, -3.51, -1.24], "Hf146": [-1.3, -3.34, -1.71], "O194": [0.44, -0.21, -3.99], "O249": [-0.4, -0.64, 3.97], "Zn45": [-0.08, -2.49, 3.19], "Hf171": [3.03, 2.59, -1.31], "O209": [3.67, -2.14, 1.18], "O105": [1.29, 2.4, 3.54], "O72": [-0.31, -2.94, -3.54], "O205": [3.06, -0.58, -3.46], "O198": [1.76, -3.07, 3.19], "O189": [2.34, -0.25, 4.5], "O253": [2.02, -4.74, 0.69], "O258": [2.21, -3.08, -3.83], "Hf183": [-1.4, -5.12, 1.24]}}, "change of HSE06's formation energy in a cell of twice the area, eV": -0.13, "higher_forms_without_the_electronic_search": {"HSE06": [{"eV_higher": 0.08, "net_spin_moment_mu_B": 0, "new_bonds_angstrom": {"In17–O255": 2.28, "O69–In264": 2.3, "O94–In264": 2.05, "O99–O255": 1.44, "Hf151–O231": 2.64, "Hf171–O227": 2.6, "O202–In264": 2.23, "O224–In264": 2.16, "O229–In264": 2.4, "O255–In264": 2.13}, "broken_bonds_angstrom": {"Zn54–O255": 2.64, "Hf151–O255": 3.84}}], "r²SCAN": [{"eV_higher": 0.06, "net_spin_moment_mu_B": 0, "new_bonds_angstrom": {"O69–In264": 2.25, "O94–In264": 2.06, "O99–In264": 2.14, "Hf171–O227": 2.51, "O202–In264": 2.17, "O224–O255": 1.49, "O229–In264": 2.3, "O255–In264": 2.19}, "broken_bonds_angstrom": {"Zn54–O255": 3.12}}, {"eV_higher": 0.33, "net_spin_moment_mu_B": 0, "new_bonds_angstrom": {"In17–O255": 2.28, "Zn54–O120": 2.27, "O69–In264": 2.16, "O94–Hf173": 2.42, "O94–In264": 2.08, "O99–In264": 2.17, "Hf151–O231": 2.43, "Hf171–O227": 2.4, "O202–In264": 2.33, "O224–In264": 2.32, "O242–O255": 1.49, "O255–In264": 2.17}, "broken_bonds_angstrom": {"Zn54–O255": 3.78, "O94–Hf178": 3.19, "Hf151–O255": 3.83}}]}}, {"charge": "0", "formation_energy_eV": {"HSE06": 7.57, "HISS": 7.77, "r²SCAN": 7.4}, "in_HSE06": {"net_spin_moment_mu_B": 1, "atoms": [{"atom": "In264", "bonds_angstrom": {"O202": 2.059, "O255": 2.075, "O224": 2.076, "O242": 2.159, "O94": 2.284}, "iao_charge": 1.12}, {"atom": "O99", "bonds_angstrom": {"Zn54": 1.91, "Hf155": 2.172}, "bond_angles_degrees": [124.8], "iao_charge": -0.61, "iao_charge_in_the_clean_stack": -0.88}, {"atom": "In17", "bonds_angstrom": {"O105": 2.066, "O231": 2.08, "O189": 2.097, "O242": 2.16, "O202": 2.262}, "iao_charge": 1.16, "iao_charge_in_the_clean_stack": 1.13}, {"atom": "O249", "bonds_angstrom": {"Ga2": 1.856, "Zn45": 1.922, "Zn23": 1.944}, "bond_angles_degrees": [97.5, 116.7, 143.2], "iao_charge": -1.15, "iao_charge_in_the_clean_stack": -1.04}, {"atom": "Zn30", "bonds_angstrom": {"O134": 1.885, "O226": 1.944, "O126": 2.025, "O263": 2.129}, "bond_angles_degrees": [81.9, 85.6, 103.2, 104.5, 122.8, 149.2], "iao_charge": 1.49, "iao_charge_in_the_clean_stack": 1.5}, {"atom": "O231", "bonds_angstrom": {"Hf173": 1.999, "Zn57": 2.065, "In17": 2.08}, "bond_angles_degrees": [108.0, 112.8, 135.5], "iao_charge": -0.93, "iao_charge_in_the_clean_stack": -1.08}, {"atom": "Zn54", "bonds_angstrom": {"O99": 1.91, "O206": 1.911, "O255": 1.941, "O69": 2.059}, "bond_angles_degrees": [79.4, 96.0, 96.4, 113.5, 127.6, 134.4], "iao_charge": 1.53, "iao_charge_in_the_clean_stack": 1.54}, {"atom": "O260", "bonds_angstrom": {"Zn57": 2.02, "Hf151": 2.12, "Hf177": 2.172, "Hf173": 2.394}, "bond_angles_degrees": [95.7, 95.9, 96.8, 100.6, 108.1, 147.1], "iao_charge": -0.97, "iao_charge_in_the_clean_stack": -1.07}], "new_bonds_angstrom": {"Ga3–O67": 2.12, "In17–O231": 2.08, "Zn30–O263": 2.13, "Zn60–O74": 2.26, "O94–Hf153": 2.27, "O94–In264": 2.28, "O133–Hf144": 2.2, "Hf155–O202": 2.17, "Hf171–O202": 2.39, "Hf173–O260": 2.39, "Hf179–O198": 2.71, "O202–In264": 2.06, "O224–In264": 2.08, "O242–In264": 2.16, "O255–In264": 2.07}, "broken_bonds_angstrom": {"In17–O249": 3.23, "Zn30–O231": 3.01, "Zn54–O260": 3.07, "Zn60–O223": 2.48, "O70–Hf153": 2.98, "O75–Hf165": 3.01, "O119–Hf171": 3.5, "Hf144–O200": 3.18, "Hf173–O202": 3.55}, "largest_move_of_a_host_atom_angstrom": {"within 5 Å": 1.39, "beyond": 1.08}, "hirshfeld_spins": {"O99": 0.85}, "hyperfine_couplings_MHz": [{"atom": "O99", "isotope": "O-17", "isotropic": -45.7, "principal_values": [-314.6, 87.5, 89.9]}, {"atom": "Zn54", "isotope": "Zn-67", "isotropic": -28.9, "principal_values": [-32.6, -28.2, -26.1]}, {"atom": "O244", "isotope": "O-17", "isotropic": -7.9, "principal_values": [-24.5, 0.4, 0.5]}, {"atom": "O120", "isotope": "O-17", "isotropic": -4.8, "principal_values": [-11.8, -1.3, -1.2]}], "localised_orbitals": [{"eV": 2.79, "spin": "down", "filling": 0.0, "share_on_the_near_atoms": 0.85, "largest_shares": {"O99": 0.77}}], "included_correction_for_periodic_images_eV": 0.0, "near_atoms_angstrom": {"In264": [0.0, 0.0, 0.0], "O202": [1.2, 1.52, 0.7], "O255": [-1.92, 0.18, 0.77], "O224": [-0.47, -1.3, -1.55], "O242": [0.77, -1.2, 1.62], "O94": [1.05, 0.67, -1.92], "O229": [2.32, -1.15, -0.66], "O69": [-1.05, 2.01, -1.42], "Zn54": [-2.13, 2.06, 0.33], "In17": [1.88, 0.4, 2.55], "Hf153": [-0.94, 0.67, -3.02], "Hf178": [1.41, -1.46, -2.61], "Hf179": [1.72, -2.77, 0.58], "Hf171": [2.2, 2.17, -1.37], "O99": [-1.14, 2.73, 1.82], "O108": [-0.46, -3.51, 0.29], "Hf151": [-3.54, -0.73, 0.08], "Zn45": [-0.04, -2.38, 3.13], "Hf155": [0.92, 3.41, 1.73], "Hf173": [4.09, -0.47, 0.12], "O105": [1.12, 2.16, 3.33], "O231": [3.8, 0.61, 1.77], "O249": [-0.52, -0.92, 4.27], "O206": [-3.29, 3.04, -0.83], "O263": [-4.1, -1.65, 1.96], "O260": [-4.93, 0.82, 0.48], "O189": [2.43, -0.38, 4.41], "Ga2": [-1.96, 0.02, 4.97], "Hf177": [-4.97, 1.83, -1.44], "Zn23": [0.79, -0.39, 5.6], "O126": [-3.45, -0.99, 4.63], "Zn57": [5.27, 2.06, 1.86], "Zn30": [-5.13, -0.67, 3.54], "O226": [4.91, -2.36, 3.61], "O134": [5.17, 0.93, 4.28]}}, "higher_forms_without_the_electronic_search": {"HSE06": [{"eV_higher": 0.28, "net_spin_moment_mu_B": 1, "new_bonds_angstrom": {"Ga3–O67": 2.14, "In17–O231": 2.21, "O82–Hf152": 2.63, "O94–Hf153": 2.25, "O94–In264": 2.21, "O99–In264": 2.25, "O133–Hf144": 2.21, "Hf158–O200": 2.75, "Hf171–O202": 2.19, "O202–In264": 2.2, "O224–In264": 2.27, "O242–In264": 2.18, "O255–In264": 2.05}, "broken_bonds_angstrom": {"In17–O249": 3.71, "Zn23–O215": 2.47, "O75–Hf165": 3.02, "O119–Hf171": 3.31, "Hf144–O200": 3.37}}], "r²SCAN": [{"eV_higher": 0.15, "net_spin_moment_mu_B": 1, "new_bonds_angstrom": {"In17–O231": 2.22, "O82–Hf152": 2.72, "O94–Hf153": 2.28, "O94–In264": 2.24, "O99–In264": 2.25, "O133–Hf144": 2.23, "Hf171–O202": 2.21, "O202–In264": 2.19, "O224–In264": 2.27, "O242–In264": 2.2, "O255–In264": 2.06}, "broken_bonds_angstrom": {"In17–O249": 3.76, "O75–Hf165": 2.98, "O119–Hf171": 3.27, "Hf144–O200": 3.31}}]}}, {"charge": "−1", "formation_energy_eV": {"HSE06": 8.93, "HISS": 9.72, "r²SCAN": 7.84}, "in_HSE06": {"net_spin_moment_mu_B": 0, "atoms": [{"atom": "In264", "bonds_angstrom": {"O255": 2.082, "O202": 2.184, "O242": 2.202, "O224": 2.203, "O99": 2.206, "O94": 2.289}, "iao_charge": 1.13}, {"atom": "In17", "bonds_angstrom": {"O189": 2.072, "O105": 2.092, "O202": 2.113, "O231": 2.195, "O242": 2.277}, "iao_charge": 1.14, "iao_charge_in_the_clean_stack": 1.13}, {"atom": "O249", "bonds_angstrom": {"Ga2": 1.883, "Zn23": 1.941, "Zn45": 1.949}, "bond_angles_degrees": [98.3, 113.8, 147.2], "iao_charge": -1.16, "iao_charge_in_the_clean_stack": -1.04}, {"atom": "Zn54", "bonds_angstrom": {"O99": 1.948, "O206": 1.97, "O255": 1.976, "O69": 2.095}, "bond_angles_degrees": [74.4, 82.8, 85.1, 99.3, 131.0, 143.5], "iao_charge": 1.54, "iao_charge_in_the_clean_stack": 1.54}, {"atom": "O260", "bonds_angstrom": {"Zn57": 1.948, "Hf151": 2.118, "Hf177": 2.124}, "bond_angles_degrees": [100.9, 112.0, 145.1], "iao_charge": -1.02, "iao_charge_in_the_clean_stack": -1.07}, {"atom": "O70", "bonds_angstrom": {"Hf177": 2.044, "Hf151": 2.115, "Hf157": 2.416}, "bond_angles_degrees": [100.3, 103.7, 139.4], "iao_charge": -0.83, "iao_charge_in_the_clean_stack": -0.83}, {"atom": "Hf153", "bonds_angstrom": {"O69": 2.003, "O115": 2.038, "O194": 2.076, "O184": 2.114, "O200": 2.173, "O94": 2.306, "O224": 2.505}, "iao_charge": 1.54, "iao_charge_in_the_clean_stack": 1.52}, {"atom": "O119", "bonds_angstrom": {"Hf165": 2.014, "Hf152": 2.037, "Hf180": 2.079}, "bond_angles_degrees": [97.5, 120.3, 141.1], "iao_charge": -0.74, "iao_charge_in_the_clean_stack": -0.77}], "new_bonds_angstrom": {"Ga3–O67": 2.16, "In17–O231": 2.2, "O82–Hf152": 2.73, "O94–Hf153": 2.31, "O94–In264": 2.29, "O99–In264": 2.21, "O133–Hf144": 2.29, "Hf158–O200": 2.78, "Hf171–O202": 2.23, "O202–In264": 2.18, "O224–In264": 2.2, "O242–In264": 2.2, "O255–In264": 2.08}, "broken_bonds_angstrom": {"In17–O249": 3.67, "Zn54–O260": 2.55, "O70–Hf153": 2.89, "O119–Hf171": 3.38, "Hf144–O200": 3.31}, "largest_move_of_a_host_atom_angstrom": {"within 5 Å": 0.96, "beyond": 0.65}, "included_correction_for_periodic_images_eV": 0.02, "near_atoms_angstrom": {"In264": [0.1, 0.12, 0.1], "O255": [-1.88, 0.0, 0.7], "O224": [-0.4, -1.3, -1.51], "O242": [0.84, -1.26, 1.65], "O94": [1.07, 0.69, -1.9], "O99": [-0.34, 2.05, 1.06], "O202": [2.13, 0.83, 0.49], "O69": [-1.13, 1.98, -1.56], "Zn54": [-2.12, 1.91, 0.28], "O229": [2.43, -1.43, -0.89], "Hf153": [-0.95, 0.62, -3.03], "Hf179": [1.62, -2.81, 0.43], "In17": [2.17, 0.36, 2.55], "Hf178": [1.37, -1.52, -2.68], "Hf171": [2.31, 2.09, -1.35], "O108": [-0.5, -3.45, 0.32], "Hf151": [-3.56, -0.73, 0.05], "Zn45": [-0.01, -2.39, 3.11], "O70": [-3.54, 0.29, -1.8], "O105": [1.24, 2.08, 3.29], "O194": [0.47, -0.41, -4.14], "O184": [-2.15, -1.01, -3.61], "O206": [-3.15, 3.17, -0.83], "O249": [-0.64, -1.09, 4.41], "O260": [-4.53, 1.1, 0.46], "O231": [4.28, 0.41, 1.95], "O200": [0.0, 2.15, -4.25], "O115": [-2.42, 1.43, -4.18], "O189": [2.45, -0.4, 4.45], "Ga2": [-2.04, 0.04, 4.98], "Hf177": [-4.85, 1.84, -1.51], "Zn23": [0.76, -0.39, 5.56], "Hf152": [1.41, 5.4, -1.15], "Hf157": [-3.91, -0.15, -4.15], "Zn57": [5.48, 2.13, 1.79], "Hf180": [3.65, 4.91, 0.93], "O119": [3.44, 5.27, -1.11], "Hf165": [4.49, 5.19, -2.83]}}, "higher_forms_without_the_electronic_search": {"HSE06": [{"eV_higher": 0.13, "net_spin_moment_mu_B": 0, "new_bonds_angstrom": {"Zn59–O122": 2.29, "O94–Hf153": 2.41, "O94–In264": 2.19, "O99–In264": 2.24, "O133–Hf144": 2.32, "Hf171–O202": 2.58, "O202–In264": 2.22, "O224–In264": 2.19, "O242–In264": 2.26, "O255–In264": 2.06}, "broken_bonds_angstrom": {"O70–Hf153": 2.92, "O119–Hf171": 3.26, "Hf144–O200": 3.24}}], "r²SCAN": [{"eV_higher": 0.16, "net_spin_moment_mu_B": 0, "new_bonds_angstrom": {"O94–Hf153": 2.44, "O94–In264": 2.21, "O99–In264": 2.25, "O133–Hf144": 2.33, "Hf171–O202": 2.64, "O202–In264": 2.22, "O224–In264": 2.2, "O242–In264": 2.28, "O255–In264": 2.07}, "broken_bonds_angstrom": {"O70–Hf153": 2.91, "O119–Hf171": 3.21, "Hf144–O200": 3.2}}, {"eV_higher": 0.24, "net_spin_moment_mu_B": 0, "new_bonds_angstrom": {"O69–In264": 2.35, "O94–In264": 2.21, "O99–In264": 2.22, "Hf171–O202": 2.77, "O202–In264": 2.25, "O224–In264": 2.21, "O242–In264": 2.33, "O255–In264": 2.1}, "broken_bonds_angstrom": {"O119–Hf171": 3.05}}, {"eV_higher": 0.29, "net_spin_moment_mu_B": 0, "new_bonds_angstrom": {"In17–O231": 2.1, "Zn30–O263": 2.12, "O94–Hf153": 2.27, "O94–In264": 2.34, "O133–Hf144": 2.22, "Hf155–O202": 2.3, "Hf171–O202": 2.31, "Hf173–O260": 2.47, "O202–In264": 2.06, "O224–In264": 2.11, "O242–In264": 2.22, "O255–In264": 2.06}, "broken_bonds_angstrom": {"In17–O249": 3.54, "Zn30–O231": 2.7, "Zn54–O260": 2.94, "O70–Hf153": 2.94, "O119–Hf171": 3.42, "Hf144–O200": 3.2, "Hf173–O202": 3.3}}]}}], "to_add_to_HSE06's_formation_energies_eV": {"with Hf from amorphous HfO₂ that is in equilibrium with the element O": -10.39}, "agreement_of_the_functionals": {"formation_energies_of_one_sign": "3 of 3"}, "run_times": ["r²SCAN relaxation in our DFT code, 25 runs (263 atoms): 108 to 3,253 s each on 16 vCPUs (AMD EPYC, AMD EPYC 9755, Intel Xeon, Intel Xeon 6975P-C).", "search of the defect's forms with the learned potential PET-MAD, 2 runs (263 atoms): 230 to 413 s each on 16 vCPUs (AMD EPYC).", "r²SCAN single point with a search for lower states in our DFT code, 5 runs (263 atoms): 173 to 259 s each on 32 vCPUs (AMD EPYC, Intel Xeon).", "r²SCAN rough single points on the proposed forms in our DFT code, 4 runs (263 atoms): 169 to 745 s each on 16 vCPUs (AMD EPYC, Intel Xeon).", "relaxations with a learned potential, and not DFT, 5 runs (263 atoms): 6 to 20 s each on one shared H100.", "HSE06 relaxation in our DFT code, 2 runs (263 to 526 atoms): 42 to 44 s each on one H200.", "HSE06 single point with a search for lower states in our DFT code (263 atoms): 1,211 s on 32 vCPUs (AMD EPYC).", "HSE06 relaxation in our DFT code, 6 runs (263 atoms): 440 to 5,170 s each on 32 vCPUs (AMD EPYC, Intel Xeon).", "HSE06 relaxation in our DFT code, 4 runs (263 to 526 atoms): 46 to 223 s each on one H100.", "HSE06 single point with a search for lower states in our DFT code, 4 runs (263 atoms): 62 to 102 s each on one H100.", "HISS single point with a search for lower states in our DFT code, 3 runs (263 atoms): 82 to 118 s each on one H100.", "HISS single point with a search for lower states in our DFT code (263 atoms): 1,617 s on 32 vCPUs (AMD EPYC).", "TASK single point with a search for lower states in our DFT code, 3 runs (263 atoms): 19 to 27 s each on one H100.", "TASK single point with a search for lower states in our DFT code (263 atoms): 174 s on 32 vCPUs (AMD EPYC).", "r²SCAN relaxation in our DFT code (263 atoms): 20 s on one H100."]}